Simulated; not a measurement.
{"formula": "Rb2PuF7", "space_group": "C2/c", "property": "magnetic ground state among collinear orders", "method": {"name": "r²SCAN", "program": "dft", "known_error": "On compounds of Ce, Yb and the actinides in our tests, it told rightly whether a magnet has a net moment or is an antiferromagnet in 29 of 41, and gave moments to 30 of 43 that have no magnetic order."}, "notes": ["The moments are spins alone, and a site's is that within a sphere whose radius is about 0.4 of its atom's shortest bond.", "The values with spin–orbit coupling rest on a further run, with no atom moved and the spins started along c. All the others leave it out. A small change in an actinide's spin doesn't show that the coupling matters little.", "A partly filled 5f shell has several states in r²SCAN, and a calculation can end in one that is up to 0.1 eV per atom above the lowest, with another gap and another ranking of the magnetic orders.", "The moments on plutonium are the spins alone, without the orbital moment, which opposes the spin and is usually as large or larger. The real moments on plutonium, and their order, may be quite different, or they may vanish.", "r²SCAN puts the filled 5f levels of plutonium too high and the empty ones too low, so the real gap may be much wider than r²SCAN's, as it was by 1.5 to 2 eV in our tests of three dioxides.", "With spin–orbit coupling a gap in r²SCAN is usually too narrow, so it needn't be nearer the real one than the gap without."], "caution": "Some of these results are doubtful; see the notes after them.", "values": {"magnetic_order": "ferromagnetic", "kind_of_order_is_decided_in_this_method": false, "net_moment_μB_per_formula_unit": 3.0, "magnetisation_T": 0.22, "site_moments_μB": {"Pu": 2.71}, "with_spin_orbit": {"sizes_of_spin_moments_μB": {"Pu": 2.54}, "net_spin_moment_μB_per_formula_unit": 2.84}, "without_it_on_the_same_k_points": {"sizes_of_spin_moments_μB": {"Pu": 2.71}, "net_spin_moment_μB_per_formula_unit": 3.0}, "list_of_orders": [{"order": "parallel spins", "energy_meV_per_magnetic_atom": 0}, {"order": "spins opposed in none of the Pu–Pu pairs at 4.10 Å and half at 6.48 Å", "energy_meV_per_magnetic_atom": 0.0}, {"order": "spins opposed in none of the Pu–Pu pairs at 4.10 Å and all at 6.48 Å", "energy_meV_per_magnetic_atom": 0.1}, {"order": "spins opposed in half of the Pu–Pu pairs at 4.10 Å and none at 6.48 Å", "energy_meV_per_magnetic_atom": 0.3}, {"order": "spins opposed in all of the Pu–Pu pairs at 4.10 Å and half at 6.48 Å", "energy_meV_per_magnetic_atom": 0.6}]}, "structure": {"cell": {"a": 14.293, "b": 6.908, "c": 8.133, "beta": 126.14}, "sites": [["Rb", "8f", 0.1733, 0.0133, 0.2303], ["Pu", "4e", 0, 0.5364, 0.25], ["F", "4e", 0, 0.8489, 0.25], ["F", "8f", 0.0745, 0.3747, 0.0663], ["F", "8f", 0.1093, 0.2928, 0.4281], ["F", "8f", 0.1707, 0.3811, 0.8589]], "relaxed_in": "r²SCAN", "starting_structure": "a calculated one from the Alexandria database"}, "ground_state": {"method": "r²SCAN", "program": "dft", "energy_above_hull_meV_per_atom": 5}, "notes_on_the_results": {"notes": ["By their coarse meshes of k-points, the list's energies can be several meV off.", "The lowest orders that were compared lie within 1 meV per magnetic atom of each other, so in this method the crystal would order only below about 10 K, if at all, unless other pairs of spins couple more strongly.", "The crystal's relaxation moved far from the starting structure.", "The magnetic order is undecided, since the lowest states are too close to rank with confidence. One of them has opposed spins and no net moment, and the values are for another.", "This is the lowest state found from 15 collinear starts. The list's distances and energies, per Pu, are from rougher runs with fewer k-points, on the structure relaxed from parallel spins. With the full k-points, and relaxed only where that promised a gain, the best other state lies within 0.1 meV per Pu of it. In the rougher runs, an opposed order at +0.3 meV per Pu has a gap in r²SCAN that is 0.06 eV wider than parallel spins'. The list leaves out further states, from +0.3 up."]}}